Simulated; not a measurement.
{"formula": "Ti8C5", "space_group": "R-3m", "property": "phonon spectrum", "method": {"name": "harmonic phonons by finite displacements in r²SCAN", "program": "The DFT code for the forces and phonopy 4.13 for the interpolation, with our own scripts for the force constants and sums", "known_error": "In our tests on crystals that r²SCAN makes metals without moments, the entropy at 298 K was typically 2% from the measured one and at worst 13% too low (13 crystals), the highest optical frequency at Γ, without any longitudinal shift, typically 4% and at worst 14% (14), and the zone's boundary wasn't tested."}, "notes": ["The force constants are from frozen waves at 4 distinct wavevectors, on a superlattice that is at least 12 Å across.", "The electrons are smeared by 0.15 eV, which weakens any anomaly that comes from the Fermi surface.", "The sums over the modes are given whether or not the crystal survives to each temperature, and leave out anharmonicity, thermal expansion and the electrons' part.", "The k-points can move a metal's low modes far: in our tests a denser mesh raised one by half in one metal, and made a large imaginary one real in another.", "An instability that the Fermi surface causes between the calculated wavevectors could be missed, as could a weak one to a uniform strain.", "The Debye temperature is that of a Debye spectrum with the same mean frequency, and can lie far from the usual one, which rests on the sound waves.", "The dispersion's lines are in the reciprocal axes of the conventional cell, and run from Γ up to the wave that doubles the primitive cell. A point with * is interpolated, which is least sure for the lowest branches, and can make a real mode imaginary.", "Wavevectors q are in the reciprocal axes of the conventional cell."], "caution": "The crystal's structure or ground state is in some doubt; see the notes after the results.", "values": {"has_imaginary_modes": false, "highest_frequency_cm-1": 701, "optical_frequencies_at_gamma_cm-1": [229, 229, 233, 244, 244, 255, 259, 259, 260, 262, 267, 267, 279, 279, 309, 309, 336, 364, 364, 381, 382, 475, 522, 522, 581, 581, 595, 599, 599, 637, 643, 661, 661, 673, 673, 701], "frequencies_at_zone_boundary_cm-1": {"q = (0, 0, 3/2)": [107, 107, 191, 233, 233, 235, 242, 242, 261, 261, 266, 267, 269, 269, 276, 276, 281, 307, 307, 320, 329, 357, 357, 361, 484, 524, 524, 579, 579, 585, 585, 586, 626, 645, 662, 662, 671, 671, 685], "q = (1/2, 0, 1/2)": [131, 146, 170, 182, 216, 229, 236, 253, 256, 259, 269, 270, 273, 279, 280, 300, 303, 305, 315, 329, 344, 354, 356, 364, 476, 528, 533, 585, 587, 593, 596, 605, 635, 638, 642, 654, 668, 671, 692], "q = (0, 1/2, 1)": [157, 180, 184, 188, 224, 228, 232, 238, 239, 247, 262, 266, 274, 281, 284, 290, 309, 310, 315, 324, 343, 350, 350, 354, 477, 523, 534, 589, 590, 592, 592, 595, 638, 639, 654, 658, 669, 676, 686]}, "dispersion_cm-1": {"(ζ, 0, 0)": {"ζ = 0": [0, 0, 0, 229, 229, 233, 244, 244, 255, 259, 259, 260, 262, 267, 267, 279, 279, 309, 309, 336, 364, 364, 381, 382, 475, 522, 522, 581, 581, 595, 599, 599, 637, 643, 661, 661, 673, 673, 701], "ζ = 3/4*": [117, 135, 173, 212, 218, 227, 240, 253, 258, 258, 260, 261, 264, 282, 282, 285, 293, 307, 316, 328, 340, 355, 355, 361, 479, 525, 528, 584, 585, 589, 590, 593, 632, 644, 654, 660, 669, 670, 689], "ζ = 3/2": [157, 180, 184, 188, 224, 228, 232, 238, 239, 247, 262, 266, 274, 281, 284, 290, 309, 310, 315, 324, 343, 350, 350, 354, 477, 523, 534, 589, 590, 592, 592, 595, 638, 639, 654, 658, 669, 676, 686]}, "(ζ, ζ, 0)": {"ζ = 0": [0, 0, 0, 229, 229, 233, 244, 244, 255, 259, 259, 260, 262, 267, 267, 279, 279, 309, 309, 336, 364, 364, 381, 382, 475, 522, 522, 581, 581, 595, 599, 599, 637, 643, 661, 661, 673, 673, 701], "ζ = 1/3*": [154, 177, 183, 194, 200, 202, 241, 248, 257, 259, 266, 267, 274, 276, 290, 296, 304, 305, 317, 329, 340, 348, 352, 359, 476, 529, 530, 587, 587, 594, 597, 601, 637, 640, 646, 654, 670, 673, 688], "ζ = 1/2": [157, 180, 184, 188, 224, 228, 232, 238, 239, 247, 262, 266, 274, 281, 284, 290, 309, 310, 315, 324, 343, 350, 350, 354, 477, 523, 534, 589, 590, 592, 592, 595, 638, 639, 654, 658, 669, 676, 686]}, "(0, 0, ζ)": {"ζ = 0": [0, 0, 0, 229, 229, 233, 244, 244, 255, 259, 259, 260, 262, 267, 267, 279, 279, 309, 309, 336, 364, 364, 381, 382, 475, 522, 522, 581, 581, 595, 599, 599, 637, 643, 661, 661, 673, 673, 701], "ζ = 3/4*": [72, 72, 128, 232, 232, 234, 248, 248, 255, 255, 260, 265, 268, 268, 269, 276, 276, 309, 309, 329, 360, 361, 361, 372, 480, 525, 525, 583, 583, 588, 588, 590, 631, 644, 661, 661, 671, 671, 692], "ζ = 3/2": [107, 107, 191, 233, 233, 235, 242, 242, 261, 261, 266, 267, 269, 269, 276, 276, 281, 307, 307, 320, 329, 357, 357, 361, 484, 524, 524, 579, 579, 585, 585, 586, 626, 645, 662, 662, 671, 671, 685]}}, "density_of_states": {"bin_width_cm-1": 40, "percent_of_modes": [0, 0, 1, 3, 4, 8, 19, 12, 11, 2, 0, 2, 0, 5, 12, 4, 12, 3]}, "mean_frequency_cm-1": 397, "mean_frequency_by_element_cm-1": {"Ti": 281, "C": 583}, "debye_temperature_of_the_mean_frequency_K": 762, "widest_gap_cm-1": 93, "branch_groups": [{"branches": 24, "range_cm-1": [0, 382], "kinetic_energy_percent": {"Ti": 96}}, {"branches": 1, "range_cm-1": [475, 484], "kinetic_energy_percent": {"C": 87, "Ti": 13}}, {"branches": 2, "range_cm-1": [521, 535], "kinetic_energy_percent": {"C": 92}}, {"branches": 5, "range_cm-1": [579, 605], "kinetic_energy_percent": {"C": 93}}, {"branches": 7, "range_cm-1": [626, 701], "kinetic_energy_percent": {"C": 96}}], "zero_point_energy_meV_per_atom": 73.9, "vibrational_free_energy_meV_per_atom": {"50 K": 74, "100 K": 73, "200 K": 68, "298 K": 55, "600 K": -18, "1000 K": -169}, "vibrational_entropy_J_per_K_mol_atoms": {"50 K": 0.3, "100 K": 2.3, "200 K": 8.9, "298 K": 15.3, "600 K": 30.0, "1000 K": 42.0}, "isochoric_heat_capacity_J_per_K_mol_atoms": {"50 K": 1.0, "100 K": 5.6, "200 K": 13.8, "298 K": 18.3, "600 K": 22.9, "1000 K": 24.2}, "isochoric_specific_heat_at_298_K_J_per_g_K": 0.536, "mean_on_site_force_constant_N_per_m": {"Ti": 245, "C": 250}, "rms_displacement_along_one_axis_at_298_K_Å": {"Ti": 0.056, "C": 0.063}, "rms_displacement_along_one_axis_at_0_K_Å": {"Ti": 0.037, "C": 0.052}, "rms_displacement_by_axis_at_298_K_Å": {"Ti": {"c": 0.056, "perpendicular to c": 0.056}, "C": {"c": 0.066, "perpendicular to c": 0.061}}}, "structure": {"cell": {"a": 6.121, "c": 14.852}, "sites": [["Ti", "6c", 0, 0, 0.2442], ["Ti", "18h", 0.162, 0.838, 0.0877], ["C", "3a", 0, 0, 0], ["C", "3b", 0, 0, 0.5], ["C", "9d", 0.5, 0, 0.5]], "relaxed_in": "r²SCAN", "starting_structure": "a calculated one from the Materials Project"}, "ground_state": {"method": "r²SCAN", "program": "dft", "energy_above_hull_meV_per_atom": 21, "magnetic_order": "none"}, "notes_on_the_results": {"notes": ["The zone's boundary is listed only where a wave doubles the cell. The softest mode there has 89% of its kinetic energy on Ti and 11% on C, and moves the atoms mostly perpendicular to c. Ti moves furthest.", "The remaining notes are on the crystal's structure and ground state.", "Learned potentials relaxed some other structures of this formula and put them higher, and DFT didn't calculate them, so one may still be lower."]}, "run_times": {"this_property": ["r²SCAN single point (13 atoms, 6×6×6 k-mesh): 11 s on 4 vCPUs (Intel Xeon).", "r²SCAN single point, 45 runs: from 15 s (13 atoms, 6×6×6 k-mesh) to 55 s (26 atoms, 108 k-points) on 16 vCPUs, summing to 22 min.", "phonopy, phonon spectrum and thermal properties from given force constants (13 atoms): 2 s on 4 vCPUs (AMD EPYC).", "phonopy, phonon density of states from given force constants (13 atoms): 2 s on 4 vCPUs (AMD EPYC).", "phonopy, phonon dispersion from given force constants (13 atoms): 2 s on 4 vCPUs (AMD EPYC).", "Together these used 6.0 vCPU-hours."]}}